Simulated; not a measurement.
{"formula": "Fe3Sb", "space_group": "Fm-3m", "property": "plasma frequency and Fermi velocity", "method": {"name": "r²SCAN", "program": "The DFT code and BoltzTraP2 26.3.1", "known_error": "In our tests on 28 metals, its plasma frequencies missed the measured ones by 13% in the median and were mostly too high, most of all in the magnets Fe and FeSn, at 1.7 and 2.6 times the measured."}, "notes": ["BoltzTraP2 interpolated the bands from 145 irreducible k-points. The sums over the Fermi surface are at 300 K, without spin–orbit coupling. The plasma frequency is Drude's, unscreened. All electrons are taken to have one mean free path λ, which isn't calculated. Correlations that make electrons heavier are left out.", "These are the figures of the magnetic order that is given, and can change much with that order.", "The remaining notes are on the crystal's structure and ground state.", "r²SCAN puts the magnetic metals Cr, Fe and Co too low in energy beside many of their compounds, so one that has been made can seem unstable, most of all where that element is among its competing phases.", "r²SCAN can give a metal moments that are too large, or that the real one lacks, and can choose the wrong order."], "caution": "The crystal's structure or ground state is in some doubt; see the notes after the results.", "structure": {"cell": {"a": 6.005}, "sites": [["Fe", "4a", 0, 0, 0], ["Fe", "8c", 0.25, 0.25, 0.25], ["Sb", "4b", 0.5, 0.5, 0.5]], "relaxed_in": "r²SCAN", "starting_structure": "a calculated one from the Open Quantum Materials Database"}, "values": {"plasma_frequency_eV": 5.68, "rms_fermi_velocity_1e5_m_per_s": 4.83, "resistivity_times_mean_free_path_1e-16_ohm_m2": 9.16, "spin_polarisation_of_current_percent": 63}, "ground_state": {"method": "r²SCAN", "program": "dft", "energy_above_hull_meV_per_atom": 150, "magnetic_order": "ferromagnetic"}, "notes_on_the_results": {"notes": ["The mean plasma frequency is 5.13 eV for the majority spin and 2.44 eV for the minority spin, which add in squares. In these sums the two spins have 0.17 and 0.54 states per eV and atom, with root-mean-square velocities of 8.84 and 2.39 × 10⁵ m/s. With one relaxation time, the current's spin polarisation is 63%, in favour of the majority spin.", "The remaining notes are on the crystal's structure and ground state.", "Another structure of this formula, one from the Materials Project in space group P6_3/mmc, lies 77 meV per atom below the crystal."]}, "run_times": {"this_property": ["r²SCAN single point with band energies, 3 runs (4 atoms, 16×16×16 k-mesh, spin-polarised): from 18 s (bands at 56 k-points) to 25 s (bands at 320 k-points) on 4 vCPUs (AMD EPYC), summing to 61 s.", "BoltzTraP2, band interpolation and Boltzmann transport, 2 runs (4 atoms, 6 bands): 17 s (56 irreducible k-points) and 18 s (145 irreducible k-points) on 4 vCPUs (AMD EPYC).", "Together these used 6.4 vCPU-minutes."]}}